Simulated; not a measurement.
{"formula": "Ni5Pt6Sn", "space_group": "Immm", "property": "plasma frequency and Fermi velocity", "method": {"name": "r²SCAN", "program": "The DFT code and BoltzTraP2 26.3.1", "known_error": "In our tests on 28 metals, its plasma frequencies missed the measured ones by 13% in the median and were mostly too high, most of all in the magnets Fe and FeSn, at 1.7 and 2.6 times the measured."}, "notes": ["BoltzTraP2 interpolated the bands from 1513 irreducible k-points. The sums over the Fermi surface are at 300 K, without spin–orbit coupling. The plasma frequency is Drude's, unscreened. All electrons are taken to have one mean free path λ, which isn't calculated. Correlations that make electrons heavier are left out.", "These are the figures of the magnetic order that is given, and can change much with that order.", "The remaining notes are on the crystal's structure and ground state.", "r²SCAN can give a metal moments that are too large, or that the real one lacks, and can choose the wrong order."], "structure": {"cell": {"a": 3.921, "b": 7.227, "c": 11.705}, "sites": [["Ni", "2a", 0, 0, 0], ["Ni", "4i", 0, 0, 0.3322], ["Ni", "4j", 0.5, 0, 0.1709], ["Pt", "4h", 0, 0.2683, 0.5], ["Pt", "8l", 0, 0.242, 0.1696], ["Sn", "2d", 0.5, 0, 0.5]], "relaxed_in": "r²SCAN", "starting_structure": "a calculated one from the Alexandria database"}, "values": {"plasma_frequency_eV": 4.79, "rms_fermi_velocity_1e5_m_per_s": 3.56, "resistivity_times_mean_free_path_1e-16_ohm_m2": 10.7, "lowest_plasma_frequency_eV": 4.55, "highest_plasma_frequency_eV": 5.06, "resistivity_times_mean_free_path_along_best_axis_1e-16_ohm_m2": 10.2, "resistivity_times_mean_free_path_along_worst_axis_1e-16_ohm_m2": 11.5, "spin_polarisation_of_current_percent": 59}, "ground_state": {"method": "r²SCAN", "program": "dft", "energy_above_hull_meV_per_atom": 27, "magnetic_order": "ferromagnetic"}, "notes_on_the_results": {"notes": ["The plasma frequency is 5.06 eV along b, 4.76 along a and 4.55 along c, with a root mean square of 4.79.", "The resistivity times λ is 10.2 × 10⁻¹⁶ Ω m² along a, 10.4 along b and 11.5 along c, with a harmonic mean of 10.7.", "The mean plasma frequency is 4.27 eV for the majority spin and 2.17 eV for the minority spin, which add in squares. In these sums the two spins have 0.16 and 0.79 states per eV and atom, with root-mean-square velocities of 7.69 and 1.77 × 10⁵ m/s. With one relaxation time, the current's spin polarisation is 59%, in favour of the majority spin."]}, "run_times": {"this_property": ["r²SCAN single point with band energies, 11 runs (12 atoms, 640 k-points, spin-polarised): from 34 s (bands at 78 k-points) to 73 s (bands at 379 k-points) on 16 vCPUs (AMD EPYC), summing to 11 min.", "BoltzTraP2, band interpolation and Boltzmann transport, 4 runs (12 atoms): from 29 s (19 bands, 78 irreducible k-points) to 43 s (20 bands, 1,513 irreducible k-points) on 4 vCPUs (AMD EPYC), summing to 2.2 min.", "Together these used 3.0 vCPU-hours."]}}